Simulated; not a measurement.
{"formula": "Cs2Pa3OsO12", "space_group": "R-3m", "property": "Mössbauer parameters", "of": {"nucleus": "189Os"}, "method": {"name": "r²SCAN", "program": "dft", "known_error": "These runs use the DFT code's usual PAW data, as the ground state did."}, "notes": ["The parameters are for atoms at rest. Velocities are for the γ ray of 36.2 keV. The coupling is eQVzz, for the ground level's tabulated quadrupole moment Q of +860 mb (Stone, IAEA, INDC(NDS)-0833, 2021).", "The hyperfine field rests on the calculated magnetic order, leaves out its orbital and dipolar parts, which can be as large, and isn't given as a value. It has hardly been tested at this nucleus, and may be several times off.", "The isomer shift is against a source of ¹⁸⁹Ir, from the density at the nucleus by a straight line that is fitted to the measured shifts of 5 sites. So few sites, none of them in an alloy, make the known error itself unsure, and three of them are complex ions, which we calculated in salts of our own choice. We haven't compared this nucleus's calculated couplings with measured ones.", "Spin–orbit coupling is left out, which can move the gradients at and beside Pa and Os. In our tests it moved some heavy elements' by next to nothing, and Bi's in Bi₂Se₃ by over half.", "The gradients are those of the magnetic state, whose order, uneven filling of the orbitals or slight distortion can give a site a gradient or an asymmetry that the structure's symmetry forbids.", "The gradient at Os depends on how its open d shell is filled, which spin–orbit coupling, left out here, can change. In our tests on four salts of Fe with nearly degenerate d orbitals, the splittings were mostly 1.6 to 3 times too large.", "Where the asymmetry is near 1, the signs and Vzz's axis say little.", "The remaining notes are on the crystal's structure and ground state.", "Few compounds of Pa have been made, so a missing competing phase is likelier than usual.", "Without a U, r²SCAN can turn an insulating oxide or halide with moments into a metal.", "The magnetic orders were compared without spin–orbit coupling, which is strong on Os, and can change which is lowest.", "r²SCAN can give a metal moments that are too large, or that the real one lacks, and can choose the wrong order."], "caution": "The crystal's structure or ground state is in some doubt; see the notes after the results.", "structure": {"cell": {"a": 7.975, "c": 18.932}, "sites": [["Cs", "6c", 0, 0, 0.3778], ["Pa", "9d", 0.5, 0, 0.5], ["Os", "3a", 0, 0, 0], ["O", "18h", 0.1119, 0.8881, 0.9443], ["O", "18h", 0.1277, 0.8723, 0.193]], "relaxed_in": "r²SCAN", "starting_structure": "a calculated one from the Alexandria database"}, "values": {"sites": {"Os": {"isomer_shift_mm_per_s": -1.89, "quadrupole_coupling_mm_per_s": 17.44, "Vzz_1e21_V_per_m2": 24.5, "asymmetry": 0.95, "Vzz_axis": "at right angles to c", "contact_hyperfine_field_T": null}}}, "ground_state": {"method": "r²SCAN", "program": "dft", "energy_above_hull_meV_per_atom": 50, "magnetic_order": "ferromagnetic", "kind_of_order_is_decided_in_this_method": false}, "notes_on_the_results": {"notes": ["At Os the calculation gives a contact hyperfine field of −34.4 T, counted as positive along the crystal's net spin moment.", "By Löwdin's projections in the DFT code, Os's d orbitals hold 5.42 electrons, and dxy + dx²−y² − (dxz + dyz)/2 − dz² is +0.33, with z along the axis of Vzz. These counts move charge from anions to cations, so they compare only between sites with like neighbours, and to about 0.03 electron. A positive imbalance makes Vzz more positive, but uneven p orbitals, which aren't counted, often outweigh it.", "The remaining notes are on the crystal's structure and ground state.", "The magnetic order is undecided, since the lowest states are too close to rank with confidence. The spins lie 7.8 Å or more apart and hardly couple, so they would be paramagnetic at all but the lowest temperatures.", "A distortion to a lower symmetry strains the crystal by up to 0.2% and shifts atoms by up to 0.09 Å, which is averaged out in the structure that is given.", "The ground state's Fermi level lies about 0.3 eV above a gap of about 0.9 eV, with 1 electron between them for every 18 atoms.", "Spin–orbit coupling takes the ground state's density of states at the Fermi level from 0.14 to 0.27 per eV per atom."]}, "run_times": {"this_property": ["r²SCAN single point with electric field gradients (18 atoms, 8×8×8 k-mesh, spin-polarised): 76 s on 16 vCPUs (Intel Xeon).", "r²SCAN single point with electric field gradients on a coarser k-mesh as a check (18 atoms, 294 k-points, spin-polarised): 2.4 min on 16 vCPUs (Intel Xeon).", "r²SCAN single point (18 atoms, 294 k-points, spin-polarised): 2.0 min on 16 vCPUs (Intel Xeon).", "Together these used 91 vCPU-minutes."]}}